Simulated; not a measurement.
{"formula": "RaFeAtO6", "space_group": "P312", "property": "electric field gradients and quadrupole couplings", "method": {"name": "r²SCAN+U (U = 2.5 eV on Fe)", "program": "dft", "known_error": "In our tests on 74 crystals, none a known magnet or with a U, 83 quadrupole couplings lay typically 10% from the measured ones, but small ones can be far off, and in four salts with nearly degenerate d orbitals Fe's Mössbauer splittings were mostly 1.6 to 3 times too large."}, "notes": ["The gradients are for atoms at rest. Vzz is the tensor's principal value of largest size. A coupling is the size of eQVzz/h, for the isotope's tabulated quadrupole moment Q (Stone, IAEA, INDC(NDS)-0833, 2021).", "Spin–orbit coupling is left out, which can move the gradients at and beside At. In our tests it moved some heavy elements' by next to nothing, and Bi's in Bi₂Se₃ by over half.", "We haven't compared a gradient at Ra and At with measurement, so the known error doesn't cover it.", "The gradients are those of the magnetic state, whose order, uneven filling of the orbitals or slight distortion can give a site a gradient or an asymmetry that the structure's symmetry forbids. Where it makes a site's atoms differ, the largest is given. An NQR line leaves out the hyperfine field of that order, which would split it.", "The remaining notes are on the crystal's structure and ground state.", "Nearly all the compounds of At and Ra from which the hull is built are copies of like elements' compounds, so a missing competing phase is likelier than usual.", "Spin–orbit coupling, left out unless a result names it, is strong in At. In our r²SCAN tests it raised four astatides' formation energies by 0.2 eV per At atom, lowered KAtF₄'s by as much, and narrowed the astatides' gaps by up to 0.9 eV.", "In our tests on oxides, the gap in r²SCAN with a U missed measured ones by 0.5 eV on average, and was about as often too wide as too narrow.", "r²SCAN+U can choose the wrong magnetic order, or give one to a crystal that really has none."], "values": {"sites": {"Ra": {"Vzz_1e21_V_per_m2": -24.5, "asymmetry": 0.0}, "Fe": {"Vzz_1e21_V_per_m2": 1.39, "asymmetry": 0.02}, "At": {"Vzz_1e21_V_per_m2": 1.89, "asymmetry": 0.01}, "O": {"Vzz_1e21_V_per_m2": 13.3, "asymmetry": 0.23, "Vzz_axis": "towards a neighbouring At", "isotope": "17O", "quadrupole_coupling_size_MHz": 8.26, "highest_NQR_line_MHz": 2.45}}}, "structure": {"cell": {"a": 5.385, "c": 5.96}, "sites": [["Ra", "1a", 0, 0, 0], ["Fe", "1d", "1/3", "2/3", 0.5], ["At", "1f", "2/3", "1/3", 0.5], ["O", "6l", 0.3914, 0.0048, 0.6913]], "relaxed_in": "r²SCAN+U (U = 2.5 eV on Fe)", "starting_structure": "a guess, made by putting other elements into another crystal's structure, with its cell estimated from like compounds, by learned potentials and a fit to DFT's volumes"}, "ground_state": {"method": "r²SCAN+U", "program": "dft", "energy_above_hull_meV_per_atom": 40, "magnetic_order": "antiferromagnetic"}, "notes_on_the_results": {"notes": ["By Löwdin's projections, O's p orbital along the axis of Vzz holds 1.43 electrons, and the two across it 1.80 each on average. These counts move charge from anions to cations, so they compare only between sites with like neighbours, and to about 0.03 electron. In our tests such counts followed large changes of a gradient, but not always those of about 10%."]}, "run_times": {"this_property": ["r²SCAN+U single point with electric field gradients (18 atoms, 192 k-points, spin-polarised): 48 s on 16 vCPUs (AMD EPYC).", "r²SCAN+U single point (18 atoms, 192 k-points, spin-polarised): 99 s on 16 vCPUs (Intel Xeon).", "Together these used 39 vCPU-minutes."]}}